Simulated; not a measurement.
{"title": "Al(CH₃)₂* → AlCH₃* + CH₃(g), at a surface P atom on InP(110)", "sort": "desorption of a radical", "process": "epitaxy on InP from the vapour, or its doping, pretreatment or contamination", "equation": "Al(CH₃)₂* → AlCH₃* + CH₃(g)", "surface": "InP(110): unreconstructed, and the face of cleavage rather than the usual one of growth. It is clean but for the reacting site. The site is two bonded surface atoms (In and P), of which the first bears CH₃ and the second Al(CH₃)₂. The step takes place at the second of those two atoms. In the equation, * marks a group on the surface.", "series": [{"series": "desorption of a radical, as the reaction changes (crystal: InP; face: (110); cover of the other sites: none; other atom's group: CH₃; at a surface P atom)", "what_changes": "the reaction", "here": "Al(CH₃)₂* → AlCH₃* + CH₃(g)"}, {"series": "desorption of a radical, as the crystal changes (reaction: Al(CH₃)₂* → AlCH₃* + CH₃(g); face: (110); cover of the other sites: none; group's atom: the anion; other atom's group: CH₃)", "what_changes": "the crystal", "here": "InP, at a surface P atom"}], "method": {"slab": "The slab has 5 atomic layers, and was built at the bulk's r²SCAN+rVV10 lattice constants. Its lowest layer is held, as is the underside's ending of H. The top's reconstruction and cover were chosen, and weren't tested against others. For this record DFT relaxed all but the 24 held atoms of the slab's 85 (AlIn₃₀P₃₀C₃H₂₁), in a periodic cell of 12.49 by 11.77 Å at 90° (1.47 nm²) that is 27.5 Å high.", "dft": "Plane-wave PAW DFT in our DFT code, with a cutoff of 510 eV (around which the plane waves fade out), a 2×2 mesh of k-points shifted from Γ by 0.5 and 0.5 of a step, Gaussian smearing of 0.02 eV and a dipole correction. Each gas is one molecule in a box, at the same cutoff. Structures were converged on r²SCAN+rVV10's own forces, to 0.03 eV/Å unless a doubt says otherwise, by our optimiser, in which a learned potential only chooses the next point. Each energy is then a single point with a search for lower electronic states, magnetic ones included. The values in HSE06-D3(BJ), rev-vdW-DF2, RPBE and ωB97M-V are such single points on r²SCAN+rVV10's structures, and not those methods' own minima or saddles. RPBE has no dispersion term, so can put a state that dispersion binds, as it does a large adsorbed molecule, far too high.", "search": "Where a state's sites or forms were searched, that was done with the potential PET-MAD (PET-MAD-S 1.6, learned from r²SCAN without spin), with D3(BJ) added. DFT relaxed the lowest few, and its lowest is given, passing over any that were seen to have split or swapped atoms. A lower form may exist.", "warnings": "The optimiser's points go through the program's interface for dynamics, which can warn of a trajectory's energy whenever the search jumps to an unrelated structure. A real change of electronic state at a given structure shows against its single point, and is then listed as a doubt."}, "known_errors": ["Too few measurements were found to check this sort of step. Against the measured barrier to methyl's desorption from GaAs(001), whose face and coverage needn't be ours, r²SCAN+rVV10 was 0.37 eV too low (19% of its size). On the same structures the error was 0.26 eV (13%) in HSE06-D3(BJ), 0.36 eV (18%) in rev-vdW-DF2, 0.74 eV (38%) in RPBE.", "On our structures, mostly of non-metals, VASP's single points repeated 133 of r²SCAN+rVV10's barriers to 0.008 eV on average (1% of their mean size), and 159 reaction energies to 0.012 eV (1%). A finer k-mesh moved such values by under 0.01 eV on average (under 1%), and by 0.17 eV at most.", "Energies are electronic ones, extrapolated to no smearing, with no zero-point, thermal or entropy terms and no spin–orbit coupling. They hold for this slab and coverage, and the slab's size wasn't varied for this case."], "values": [{"quantity": "desorption energy", "definition": "The energy that it takes to break the Al–C bond and carry the radical to the gas, with the surface relaxed before and after. No path between the two was calculated.", "eV": {"r²SCAN+rVV10": 2.75, "HSE06-D3(BJ)": 2.94, "rev-vdW-DF2": 2.78}}], "states": {"about": "All of these are r²SCAN+rVV10's, unless a key names another method. An atom's number is its place in the cell, and a bonded neighbour is any atom within about 1.3 times the sum of the covalent radii, which at a saddle can be a mere contact. Atoms' moments are Hirshfeld's. A slab's gap and edges are those of the whole thin slab at its k-points, surface states and underside included, so they aren't the material's own. Those points omit Γ, so they can overstate even the slab's gap, and serve only to compare states. Where a molecule has no bound empty level, its LUMO is a state of its box. The dipole is the whole cell's, and is positive where its positive end is on top.", "each": [{"state": "the surface before", "formula": "AlIn₃₀P₃₀C₃H₂₁", "forms_relaxed_by_dft": 2, "bonded_neighbours_Å": {"Al77": "C78 1.95, C82 1.96, P4 2.32", "C78": "H81 1.10, H80 1.10, H79 1.10, Al77 1.95"}, "bader_charges_e": {"Al77": 2.28, "C78": -0.79}, "gap_eV": {"r²SCAN+rVV10": 2.03, "HSE06-D3(BJ)": 2.45}, "band_edges_from_the_vacuum_eV": {"r²SCAN+rVV10": {"highest_filled": -5.27, "lowest_empty": -3.24}, "HSE06-D3(BJ)": {"highest_filled": -5.5, "lowest_empty": -3.05}}, "dipole_e_Å": 0.26, "positions_Å": "P4 2.12 4.33 15.71; Al77 2.00 2.45 17.08; C78 3.69 1.73 17.73; H79 3.99 2.26 18.64; H80 3.61 0.67 18.01; H81 4.53 1.87 17.04; C82 0.30 1.67 17.65"}, {"state": "the surface after", "formula": "AlIn₃₀P₃₀C₂H₁₈", "forms_relaxed_by_dft": 2, "bonded_neighbours_Å": {"Al77": "C78 1.96, P4 2.39, P6 2.40, P13 2.78"}, "bader_charges_e": {"Al77": 2.2}, "moments_muB": {"cell": 1.0, "In9": 0.47, "P5": 0.15}, "gap_eV": {"r²SCAN+rVV10": 0.83, "HSE06-D3(BJ)": 1.08}, "band_edges_from_the_vacuum_eV": {"r²SCAN+rVV10": {"highest_filled": -4.58, "lowest_empty": -3.75}, "HSE06-D3(BJ)": {"highest_filled": -4.68, "lowest_empty": -3.59}}, "dipole_e_Å": 0.07, "positions_Å": "P4 1.93 4.15 15.80; P6 -1.89 4.13 15.84; P13 0.00 1.41 13.74; Al77 0.03 2.73 16.19; C78 0.05 1.41 17.63"}, {"state": "CH₃ in the gas", "formula": "CH₃", "bonded_neighbours_Å": {"C1": "H4 1.08, H3 1.08, H2 1.08"}, "bader_charges_e": {"C1": -0.1}, "moments_muB": {"molecule": 1.0, "C1": 0.82}, "homo_lumo_gap_eV": {"r²SCAN+rVV10": 3.84, "HSE06-D3(BJ)": 4.4}}]}, "run_times": ["relaxations with the learned potential PET-MAD and D3(BJ), 2 runs (81 to 85 atoms): 76 to 79 s each on 8 vCPUs (AMD EPYC, Intel Xeon).", "r²SCAN+rVV10 relaxation in our DFT code, with the learned potential PET-MAD choosing the steps, 4 runs (81 to 85 atoms): 88 to 552 s each on 16 vCPUs (AMD EPYC).", "r²SCAN+rVV10 single point in our DFT code, with a search for lower electronic states, 4 runs (81 to 85 atoms): 152 to 413 s each on 16 vCPUs (AMD EPYC, AMD EPYC 9755).", "rev-vdW-DF2 single point in our DFT code, with a search for lower electronic states, 2 runs (81 to 85 atoms): 142 to 182 s each on 16 vCPUs (AMD EPYC, Intel Xeon Platinum 8488C).", "RPBE single point in our DFT code, with a search for lower electronic states, 2 runs (81 to 85 atoms): 105 to 237 s each on 16 vCPUs (AMD EPYC 9755, Intel Xeon).", "HSE06-D3(BJ) single point in our DFT code, with a search for lower electronic states, 2 runs (81 to 85 atoms): 20 to 21 s each on one H100.", "ωB97M-V single point in our DFT code, with a search for lower electronic states (85 atoms): 70 s on one H100.", "r²SCAN+rVV10 relaxation of a molecule in our DFT code, with the learned potential PET-MAD choosing the steps (4 atoms): 38 s on 8 vCPUs (AMD EPYC).", "r²SCAN+rVV10 single point of a molecule in our DFT code, with a search for lower electronic states (4 atoms): 19 s on 8 vCPUs (AMD EPYC).", "rev-vdW-DF2 single point of a molecule in our DFT code, with a search for lower electronic states (4 atoms): 12 s on 8 vCPUs (AMD EPYC).", "RPBE single point of a molecule in our DFT code, with a search for lower electronic states (4 atoms): 8 s on 8 vCPUs (AMD EPYC).", "HSE06-D3(BJ) single point of a molecule in our DFT code, with a search for lower electronic states (4 atoms): 12 s on 8 vCPUs (AMD EPYC).", "ωB97M-V single point of a molecule in our DFT code, with a search for lower electronic states (4 atoms): 27 s on 8 vCPUs (AMD EPYC)."]}